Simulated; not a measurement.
{"formula": "VIrSi", "space_group": "Pnma", "property": "altermagnetism and spin splitting", "method": {"name": "r²SCAN", "program": "The DFT code and BoltzTraP2 26.3.1", "known_error": "Its classing of a given order agreed with a second analysis for all 137 antiferromagnets in our tests, and r²SCAN overstated the largest splitting by 40% in the one metal that we set against photoemission (Yang et al., arXiv:2405.12575)."}, "notes": ["The remaining notes are on the crystal's structure and ground state.", "r²SCAN can give a metal moments that are too large, or that the real one lacks, and can choose the wrong order.", "r²SCAN's large moments on V made several metals' volumes over 5% too large in our tests."], "values": {"is_altermagnet": true, "largest_spin_moment_within_a_sphere_μB": 1.8, "wave_type": "d", "mean_splitting_in_the_top_1_eV_of_filled_states_eV": 0.047, "mean_splitting_in_the_bottom_1_eV_of_empty_states_eV": 0.06, "largest_splitting_in_those_filled_states_eV": 0.37, "largest_spin_polarisation_of_a_current_percent": 7, "is_clearly_below_other_sorts_of_order": null, "best_other_order_less_best_altermagnet_meV_per_magnetic_atom": 37}, "structure": {"cell": {"a": 6.127, "b": 3.899, "c": 7.054}, "sites": [["V", "4c", 0.0242, 0.25, 0.177], ["Ir", "4c", 0.1592, 0.25, 0.5554], ["Si", "4c", 0.2732, 0.25, 0.8729]], "relaxed_in": "r²SCAN", "starting_structure": "a calculated one from the Open Quantum Materials Database"}, "ground_state": {"method": "r²SCAN", "program": "dft", "energy_above_hull_meV_per_atom": 0, "magnetic_order": "antiferromagnetic"}, "notes_on_the_results": {"notes": ["In the calculated order, spins are parallel out to 3.18 Å, and opposed in all of the V–V pairs at 3.23 Å and in none at 3.90 Å. The real crystal's pattern can be another.", "It is an altermagnet, of d-wave type. No translation or inversion takes one spin's atoms to the other's, but a twofold screw rotation does. So the two spins' bands are split, with a sign that changes across two surfaces through Γ. Of the orders that were searched, the best that isn't an altermagnet lies 43 meV per V higher. That compares the best order of each sort on the structure and k-points of the search's rougher runs, and so leaves out what each gains by relaxing. An order that alternates from cell to cell is no altermagnet. For each of the 7 distinct ways to double the cell, the one that is most like this order was also run, with no atom moved from this order's own relaxed structure. The lowest of those, which alternates across the (001) planes, lies 37 meV per V higher. The energy that is given for the best other order counts the lowest of the doubled cells too.", "The splittings leave out spin–orbit coupling, and are between each band and the same band of the other spin at its k-point. A mean splitting is over a mesh of 1,009 k-points that is skewed to keep off the planes where symmetry allows no splitting. The largest splitting found in the top 1 eV of the filled states is 0.37 eV, between −0.44 and −0.07 eV from the Fermi level, at a point near k = (0.19, 0.2, 0.28). Bands are paired in order of energy, which understates a splitting where they cross. By BoltzTraP2, at 300 K and with one relaxation time for both spins, a current is polarised by up to 7%, one way roughly along [1 0 1] and the other way roughly along [1 0 −1]. Here k is in the reciprocal axes of the conventional cell."]}, "run_times": {"this_property": ["r²SCAN single point with band energies (12 atoms, 540 k-points, bands at 504 k-points, spin-polarised): 33 s on 16 vCPUs (AMD EPYC).", "BoltzTraP2, band interpolation and Boltzmann transport for one spin (12 atoms, 6 bands, 342 irreducible k-points): 3 s on 16 vCPUs (AMD EPYC).", "r²SCAN single point, 8 runs (spin-polarised): from 13 s (12 atoms, 256 k-points) to 28 s (24 atoms, 128 k-points) on 16 vCPUs (AMD EPYC), summing to 3.0 min.", "Together these used 58 vCPU-minutes."]}}